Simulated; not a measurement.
{"formula": "Y3Fe5O12", "space_group": "Ia-3d", "property": "the electronic and static permittivities, Born charges and optical vibrations at Γ", "method": {"name": "the dielectric response, starting from the crystal as relaxed in PBEsol", "program": "our DFT code", "run_in": "PBEsol", "as_run": ["Our DFT code calculated the response to a field and the vibrations at Γ by perturbation theory in PBEsol, for the relaxed crystal, in its magnetic order. The k-mesh may be coarse for the vibrations. It wasn't refined further, since a small error in their forces would change the static permittivity by under 4%."], "by_quantity": ["birefringence: PBEsol, of the electrons alone, at long wavelengths; in size", "refractive index: PBEsol, of the electrons alone, at long wavelengths"], "in_general": "Perturbation theory gives the electronic permittivity and, except in most magnets, the Born charges. Where it can't take the ground state's functional, another stands in. Harmonic vibrations give the ions' part. Against measurements, r²SCAN's electronic permittivity was typically 5% off (HSE06's 2%), at worst 31% high or 66% low, and the top frequency 3%. Across 120 crystals, r²SCAN's static permittivity was typically 4% off below 20, and 21% above. Our DFT code gives the electrons' response and force constants. A repeat uses VASP. Our own scripts take slopes where runs give only forces or Berry phases, impose symmetry and sum rules, find the modes, and apply Gonze and Lee's formulas.", "caveats": ["In our tests r²SCAN's ε∞ was 7% above measurement in GaAs, but 29% in Cu₂O, whose band edge has d states."]}, "caution": "Some of these results are doubtful; see the notes after them.", "structure": {"cell": {"a": 12.242}, "sites": [["Y", "24c", 0.125, 0, 0.25], ["Fe", "16a", 0, 0, 0], ["Fe", "24d", 0.375, 0, 0.25], ["O", "96h", 0.0275, 0.0569, 0.65]], "relaxed_in": "PBEsol", "starting_structure": "a measured one from the Crystallography Open Database"}, "values": {"electronic_permittivity": 10.85, "static_permittivity": 27.4, "refractive_index": 3.294, "birefringence": 0, "lowest_optical_vibration_at_Γ_in_cm⁻¹": 89, "highest_vibration_at_Γ_without_the_longitudinal_shift_in_cm⁻¹": 688, "highest_vibration_at_Γ_with_the_longitudinal_shift_in_cm⁻¹": 688}, "notes_on_the_results": {"notes": ["Our DFT code calculated the response to a field and the vibrations at Γ by perturbation theory in PBEsol, for the relaxed crystal, in its magnetic order. The k-mesh may be coarse for the vibrations. It wasn't refined further, since a small error in their forces would change the static permittivity by under 4%.", "Electronic permittivity ε∞, with the ions held: 10.85. Well below the gap and above the vibrations, the mean gives a refractive index of 3.294. In PBEsol, whose gaps are usually too narrow, the least direct gap is only 0.53 eV, so the index and the figures that follow from it may be too large. In our tests r²SCAN's ε∞ was 7% above measurement in GaAs, but 29% in Cu₂O, whose band edge has d states.", "Born charges in e, as means over directions: Y +3.94, Fe1 +5.37, Fe2 +2.52 (principal values +1.99, +1.99 and +3.59), O −2.51 (principal values −3.51, −2.09 and −1.94).", "Static permittivity, with the ions free and the cell held: 27.4. Of the 16.6 that the ions add to the mean, 3.43 comes from the vibration at 299 cm⁻¹ (kinetic energy 74% O and 20% Fe), 3.38 from that at 285 cm⁻¹ (87% O) and 2.87 from that at 237 cm⁻¹ (72% Fe and 19% O). The lowest vibration that adds 0.1 or more is at 89 cm⁻¹ (55% Y, 34% Fe and 11% O), and adds 0.20. The polar vibrations' mean frequency, weighted by what each adds and taken over inverse squares, is 215 cm⁻¹.", "Optical vibrations at Γ, without the longitudinal shift, run from 89 to 688 cm⁻¹, and number 237. The lowest one's kinetic energy is 55% Y, 34% Fe and 11% O, and the highest one's 83% O and 17% Fe. With the field that a long polar wave brings, the polar vibrations reach 644 cm⁻¹ at most, so the highest frequency is still the 688 of one that isn't polar."], "on_the_method": {"caveats": ["In PBEsol, whose gaps are usually too narrow, the least direct gap is only 0.53 eV, so the index and the figures that follow from it may be too large."]}}, "run_times": {"this_calculation": ["Our DFT code, PBEsol DFPT Γ-point phonons, permittivity and Born charges with their ground state (80 atoms, 4×4×4 k-mesh, spin-polarised): 4.3 h on 32 vCPUs (AMD EPYC)."]}}